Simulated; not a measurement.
{"material": "amorphous HfSiO₄ on Si", "family": "amorphous insulators on silicon, germanium and other cubic channels", "design": {"channel": "Si", "host": "Hf", "guest": "Si", "share": 0.5, "nitrogen": 0}, "what": "one periodic stack of amorphous HfSiO₄ and Si(001), with two interfaces", "formula": "Hf20O96Si108", "method": "A stack is periodic, with two abrupt interfaces on Si(001), and has no native oxide, interlayer, hydrogen or fixed charge. The insulator has just enough extra anions to take the electrons of the faces' cut bonds. The insulator was melted and quenched between the faces by the learned potential PET-MAD, with every mass set to 25 u, under restraints that keep the channel whole, its back bonds free of anions, the anions apart and the film unpolarised. Then r²SCAN relaxed it for up to about eight steps at one k-point, with the channel's inner planes held, and lined up the two sides by the potentials at their atoms. The insulator's edges are medians over 6 cells of the glass alone, which PET-MAD quenched and r²SCAN relaxed. They are from PBE0 with 1/ε∞ of exact exchange, in one snapshot of PET-MAD's zero-point and 300 K vibrations. The channel's edges are HSE06's at r²SCAN's lattice, with the valence edge raised as spin–orbit coupling raises r²SCAN's. The code is our DFT code, but for the channel's lattice and spin–orbit shift and the glass's ε∞, which are VASP's.", "check_against_measurements": {"summary": "This method failed its check, against internal photoemission from one group on 12 channels and photoemission from seven groups on silicon. Between channels, a change in the insulator's conduction edge over the channel's valence edge was 0.68 eV off (root mean square), where 0.5 was allowed and predicting no change gives 0.70. A change of insulator was 0.69 eV off for electrons, against 0.64, and 0.87 for holes, against 0.92. Without silica, both were about twice as far off as predicting no change. Against internal photoemission, the conduction edges of insulators other than silica lay 0.5 eV too low on silicon, on average, and 0.5 eV too high on germanium. Barriers for holes were 0.7 eV too high on average, and Al₂O₃'s and HfO₂'s on silicon 0.9 to 2.3 eV too high. Nine of the alloy channels weren't compared, SiGe among them. The channel's gap, which the barrier for electrons subtracts, is unchecked, as are the density, the permittivity and the bonds.", "properties": {}}, "caveats": ["The potential feels no long-range field, and it sets where the ions near the interface end up, and so the interface's dipole. Melting eight pairs again in r²SCAN moved their mean barriers by up to 0.7 eV, and the standard errors leave that out.", "A stack has a gap if r²SCAN gives it over 0.3 eV at its one k-point. The others are averaged in, and the mean is unsound if they are the majority.", "By our own rule, a cell is partly crystallised if its cations' strongest Bragg peak is over half a perfect crystal's. Glassy ones have 0.15 to 0.4 of it, and some lie between.", "The hybrid's gaps of these glasses can miss those of real films by about 2 eV either way. Silica's is 9.9 eV against a measured 8.9 (Afanas'ev and Stesmans, 2000)."], "against_photoemission": "This very pair wasn't compared. In the check's Si₀.₆Hf₀.₄O₂ on Si, the insulator's conduction edge over the channel's valence edge is 0.28 eV above one group's measured value, and the barrier for holes is 1.22 eV above one group's measured value. This design may miss by another amount.", "this_stack": {"electron_barrier_ev": 1.752, "hole_barrier_ev": 4.691, "r2scan_gap_at_one_k_point_ev": 1.209}, "mean_of_all_stacks": {"electron_barrier_ev": 2.075, "hole_barrier_ev": 4.368, "percent_with_a_gap": 100.0}, "partly_crystallised": false, "strongest_bragg_peak_of_the_cations": 0.242, "mean_atom_of_the_channel_faces": {"bonds_to_insulator_anions": 2.0, "bonds_to_insulator_cations": 0.0, "bonds_along_the_face": 0.0, "share_with_under_four_bonds": 0.0}, "largest_force_left_ev_angstrom": 0.134, "quench_ps": 13.8, "structure_from_learned_potential": {"lattice_angstrom": [[10.88, 0.0, 0.0], [0.0, 10.88, 0.0], [0.0, 0.0, 32.838]], "sites_fractional": [["Si", 0.0157, 0.9902, 0.4227], ["Si", 0.3071, 0.2954, 0.4218], ["Si", 0.9654, 0.4827, 0.416], ["Si", 0.2792, 0.7665, 0.4137], ["Si", 0.4752, 0.9783, 0.4132], ["Si", 0.7722, 0.267, 0.4134], ["Si", 0.5044, 0.4991, 0.4017], ["Si", 0.7025, 0.6988, 0.4133], ["Si", 0.1313, 0.3777, 0.381], ["Si", 0.3754, 0.1326, 0.3758], ["Si", 0.1328, 0.8772, 0.3751], ["Si", 0.3734, 0.6294, 0.3678], ["Si", 0.6345, 0.3663, 0.3682], ["Si", 0.8856, 0.1165, 0.378], ["Si", 0.6219, 0.8681, 0.3747], ["Si", 0.8653, 0.6201, 0.3723], ["Si", 0.0066, 0.2489, 0.3355], ["Si", 0.2508, 0.0056, 0.3326], ["Si", 0.9996, 0.7515, 0.3339], ["Si", 0.2434, 0.4976, 0.3322], ["Si", 0.4996, 0.2456, 0.3307], ["Si", 0.7525, 0.9983, 0.3345], ["Si", 0.5018, 0.7534, 0.3293], ["Si", 0.7509, 0.499, 0.3286], ["Si", 0.125, 0.125, 0.2899], ["Si", 0.375, 0.375, 0.2899], ["Si", 0.125, 0.625, 0.2899], ["Si", 0.375, 0.875, 0.2899], ["Si", 0.625, 0.125, 0.2899], ["Si", 0.875, 0.375, 0.2899], ["Si", 0.625, 0.625, 0.2899], ["Si", 0.875, 0.875, 0.2899], ["Si", 0.0, 0.0, 0.2485], ["Si", 0.25, 0.25, 0.2485], ["Si", 0.0, 0.5, 0.2485], ["Si", 0.25, 0.75, 0.2485], ["Si", 0.5, 0.0, 0.2485], ["Si", 0.75, 0.25, 0.2485], ["Si", 0.5, 0.5, 0.2485], ["Si", 0.75, 0.75, 0.2485], ["Si", 0.125, 0.375, 0.2071], ["Si", 0.375, 0.125, 0.2071], ["Si", 0.125, 0.875, 0.2071], ["Si", 0.375, 0.625, 0.2071], ["Si", 0.625, 0.375, 0.2071], ["Si", 0.875, 0.125, 0.2071], ["Si", 0.625, 0.875, 0.2071], ["Si", 0.875, 0.625, 0.2071], ["Si", 0.0, 0.25, 0.1657], ["Si", 0.25, 0.0, 0.1657], ["Si", 0.0, 0.75, 0.1657], ["Si", 0.25, 0.5, 0.1657], ["Si", 0.5, 0.25, 0.1657], ["Si", 0.75, 0.0, 0.1657], ["Si", 0.5, 0.75, 0.1657], ["Si", 0.75, 0.5, 0.1657], ["Si", 0.125, 0.125, 0.1242], ["Si", 0.375, 0.375, 0.1242], ["Si", 0.125, 0.625, 0.1242], ["Si", 0.375, 0.875, 0.1242], ["Si", 0.625, 0.125, 0.1242], ["Si", 0.875, 0.375, 0.1242], ["Si", 0.625, 0.625, 0.1242], ["Si", 0.875, 0.875, 0.1242], ["Si", 0.0018, 0.0009, 0.0855], ["Si", 0.251, 0.2526, 0.0813], ["Si", 0.9959, 0.4988, 0.0853], ["Si", 0.2547, 0.7508, 0.0848], ["Si", 0.5031, 0.0009, 0.0785], ["Si", 0.7497, 0.2481, 0.0799], ["Si", 0.5019, 0.4943, 0.0799], ["Si", 0.7414, 0.7566, 0.083], ["Si", 0.1154, 0.3789, 0.0425], ["Si", 0.3774, 0.1311, 0.0371], ["Si", 0.133, 0.8817, 0.0465], ["Si", 0.3707, 0.6278, 0.0416], ["Si", 0.6297, 0.3696, 0.034], ["Si", 0.8813, 0.1158, 0.0416], ["Si", 0.6289, 0.8744, 0.0336], ["Si", 0.8698, 0.6257, 0.0471], ["Si", 0.0247, 0.222, 0.0015], ["Si", 0.2318, 0.0146, 0.0002], ["Si", 0.0014, 0.7535, 0.0123], ["Si", 0.199, 0.5461, 0.0065], ["Si", 0.5, 0.2455, 0.9892], ["Si", 0.8063, 0.9608, 0.9973], ["Si", 0.5172, 0.7165, 0.9963], ["Si", 0.7444, 0.5273, 0.9991], ["O", 0.9931, 0.1917, 0.8593], ["O", 0.831, 0.4819, 0.7221], ["O", 0.8917, 0.6676, 0.8143], ["O", 0.2991, 0.3748, 0.795], ["Hf", 0.0482, 0.3252, 0.9061], ["O", 0.1363, 0.212, 0.5242], ["Si", 0.6556, 0.0831, 0.4738], ["O", 0.8162, 0.5133, 0.9559], ["O", 0.5732, 0.1338, 0.9662], ["O", 0.0998, 0.6535, 0.9919], ["Hf", 0.6659, 0.3729, 0.7596], ["O", 0.5818, 0.7989, 0.7192], ["O", 0.4675, 0.537, 0.7925], ["O", 0.3386, 0.3356, 0.5493], ["Hf", 0.8151, 0.0364, 0.7402], ["Si", 0.3173, 0.4186, 0.591], ["Si", 0.3425, 0.5009, 0.7717], ["O", 0.9144, 0.0965, 0.7942], ["Si", 0.671, 0.0959, 0.9303], ["O", 0.5478, 0.6577, 0.6583], ["O", 0.6988, 0.2205, 0.905], ["O", 0.0438, 0.5016, 0.9228], ["Hf", 0.1776, 0.595, 0.7166], ["O", 0.2778, 0.5593, 0.5785], ["O", 0.6389, 0.5121, 0.8678], ["Hf", 0.1119, 0.6256, 0.5972], ["O", 0.2321, 0.0282, 0.6941], ["Hf", 0.0395, 0.9948, 0.8419], ["O", 0.3838, 0.9471, 0.8866], ["O", 0.8694, 0.3724, 0.429], ["O", 0.9939, 0.5087, 0.5798], ["O", 0.5994, 0.4415, 0.7042], ["Hf", 0.7102, 0.3506, 0.8637], ["O", 0.8717, 0.9687, 0.5979], ["O", 0.866, 0.8537, 0.7597], ["O", 0.1104, 0.9337, 0.7908], ["O", 0.5985, 0.5942, 0.4257], ["O", 0.2331, 0.5995, 0.7743], ["O", 0.1937, 0.3606, 0.6113], ["O", 0.2656, 0.1752, 0.8269], ["O", 0.1375, 0.965, 0.5338], ["Hf", 0.7828, 0.1082, 0.5616], ["Si", 0.5431, 0.8913, 0.756], ["O", 0.0367, 0.1768, 0.7117], ["O", 0.9077, 0.8497, 0.9872], ["Si", 0.3286, 0.4125, 0.9318], ["O", 0.1857, 0.4444, 0.501], ["O", 0.2951, 0.2536, 0.4693], ["O", 0.5001, 0.2776, 0.7479], ["O", 0.2447, 0.1884, 0.7521], ["Hf", 0.0517, 0.8586, 0.7405], ["O", 0.2708, 0.948, 0.9581], ["Hf", 0.1282, 0.6095, 0.4926], ["O", 0.0013, 0.7778, 0.6149], ["O", 0.9563, 0.9413, 0.6966], ["O", 0.7862, 0.2364, 0.7392], ["O", 0.5251, 0.0434, 0.4546], ["Si", 0.5511, 0.8013, 0.6698], ["Si", 0.2019, 0.2604, 0.7934], ["O", 0.231, 0.33, 0.9067], ["O", 0.6785, 0.1298, 0.6094], ["O", 0.9378, 0.0635, 0.5273], ["O", 0.5355, 0.8118, 0.7975], ["O", 0.3848, 0.5281, 0.9062], ["Si", 0.8482, 0.7456, 0.8538], ["Hf", 0.8448, 0.875, 0.6512], ["Hf", 0.8416, 0.6623, 0.7556], ["Hf", 0.5865, 0.632, 0.8263], ["O", 0.754, 0.9766, 0.4627], ["O", 0.8639, 0.8268, 0.52], ["O", 0.0027, 0.3492, 0.648], ["Hf", 0.6998, 0.5682, 0.6719], ["O", 0.2315, 0.6992, 0.4549], ["O", 0.6309, 0.9892, 0.8998], ["O", 0.3765, 0.8735, 0.4279], ["O", 0.9531, 0.8698, 0.4453], ["O", 0.2633, 0.7514, 0.9099], ["Hf", 0.9925, 0.878, 0.5585], ["O", 0.7656, 0.0558, 0.6799], ["O", 0.6971, 0.5595, 0.7793], ["O", 0.9166, 0.8774, 0.8564], ["O", 0.8343, 0.2789, 0.5614], ["O", 0.559, 0.206, 0.6725], ["O", 0.0584, 0.2999, 0.7933], ["Hf", 0.9196, 0.3255, 0.7042], ["Si", 0.6928, 0.1686, 0.6556], ["Si", 0.9379, 0.2318, 0.8138], ["O", 0.809, 0.71, 0.6887], ["O", 0.0789, 0.0706, 0.4598], ["O", 0.1667, 0.5501, 0.6545], ["Si", 0.242, 0.311, 0.5119], ["O", 0.2438, 0.276, 0.6789], ["Si", 0.3937, 0.6776, 0.9093], ["O", 0.7908, 0.2876, 0.6577], ["O", 0.8766, 0.4124, 0.8861], ["O", 0.4098, 0.4068, 0.4264], ["O", 0.1313, 0.1218, 0.99], ["Si", 0.184, 0.165, 0.7076], ["O", 0.0924, 0.4261, 0.7096], ["O", 0.2574, 0.479, 0.9681], ["O", 0.7869, 0.0367, 0.9551], ["O", 0.7013, 0.2107, 0.4529], ["O", 0.1441, 0.9606, 0.8887], ["O", 0.4149, 0.8689, 0.6668], ["O", 0.4355, 0.3278, 0.9527], ["O", 0.4189, 0.4046, 0.628], ["O", 0.4063, 0.9446, 0.7428], ["Si", 0.0779, 0.0819, 0.5101], ["O", 0.7008, 0.772, 0.8506], ["Si", 0.3222, 0.9096, 0.7032], ["O", 0.4644, 0.7281, 0.9501], ["Hf", 0.8755, 0.3925, 0.6036], ["O", 0.5118, 0.0509, 0.8202], ["O", 0.2205, 0.7974, 0.7116], ["O", 0.649, 0.9977, 0.7561], ["Si", 0.2636, 0.9034, 0.9106], ["O", 0.0939, 0.715, 0.5418], ["O", 0.5871, 0.308, 0.8179], ["O", 0.4706, 0.7196, 0.8691], ["O", 0.6494, 0.0943, 0.522], ["O", 0.7524, 0.7374, 0.458], ["Hf", 0.5352, 0.9082, 0.8574], ["Hf", 0.4449, 0.2017, 0.8012], ["O", 0.6283, 0.6179, 0.991], ["Si", 0.1462, 0.3914, 0.6579], ["O", 0.8756, 0.6658, 0.8952], ["Hf", 0.4502, 0.3452, 0.6849], ["O", 0.8219, 0.323, 0.8132], ["O", 0.9946, 0.5629, 0.4568], ["O", 0.6621, 0.8634, 0.6445], ["O", 0.0217, 0.6754, 0.7368], ["Si", 0.9009, 0.5347, 0.9156], ["O", 0.3445, 0.4819, 0.7213], ["Si", 0.8305, 0.8537, 0.4734], ["O", 0.9807, 0.2659, 0.9565], ["O", 0.7548, 0.5158, 0.6195]]}, "structure_after_r2scan": {"lattice_angstrom": [[10.88, 0.0, 0.0], [0.0, 10.88, 0.0], [0.0, 0.0, 32.838]], "sites_fractional": [["Si", 0.0141, 0.9894, 0.4218], ["Si", 0.306, 0.2969, 0.421], ["Si", 0.9642, 0.4817, 0.4147], ["Si", 0.2797, 0.7655, 0.4123], ["Si", 0.474, 0.9774, 0.4122], ["Si", 0.7721, 0.2663, 0.4126], ["Si", 0.5043, 0.4982, 0.4009], ["Si", 0.7012, 0.6981, 0.4123], ["Si", 0.1312, 0.3785, 0.3809], ["Si", 0.3746, 0.1332, 0.3757], ["Si", 0.1325, 0.8766, 0.3748], ["Si", 0.3737, 0.6282, 0.3672], ["Si", 0.6345, 0.3655, 0.3679], ["Si", 0.8849, 0.1155, 0.3778], ["Si", 0.6215, 0.868, 0.3744], ["Si", 0.8647, 0.6203, 0.3719], ["Si", 0.0064, 0.2488, 0.3352], ["Si", 0.2509, 0.0052, 0.3322], ["Si", 0.9991, 0.7514, 0.3334], ["Si", 0.2434, 0.4973, 0.3317], ["Si", 0.4994, 0.2455, 0.3303], ["Si", 0.7521, 0.9978, 0.3339], ["Si", 0.5015, 0.7531, 0.329], ["Si", 0.7502, 0.4985, 0.3283], ["Si", 0.125, 0.125, 0.2899], ["Si", 0.375, 0.375, 0.2899], ["Si", 0.125, 0.625, 0.2899], ["Si", 0.375, 0.875, 0.2899], ["Si", 0.625, 0.125, 0.2899], ["Si", 0.875, 0.375, 0.2899], ["Si", 0.625, 0.625, 0.2899], ["Si", 0.875, 0.875, 0.2899], ["Si", 0.0, 0.0, 0.2485], ["Si", 0.25, 0.25, 0.2485], ["Si", 0.0, 0.5, 0.2485], ["Si", 0.25, 0.75, 0.2485], ["Si", 0.5, 0.0, 0.2485], ["Si", 0.75, 0.25, 0.2485], ["Si", 0.5, 0.5, 0.2485], ["Si", 0.75, 0.75, 0.2485], ["Si", 0.125, 0.375, 0.2071], ["Si", 0.375, 0.125, 0.2071], ["Si", 0.125, 0.875, 0.2071], ["Si", 0.375, 0.625, 0.2071], ["Si", 0.625, 0.375, 0.2071], ["Si", 0.875, 0.125, 0.2071], ["Si", 0.625, 0.875, 0.2071], ["Si", 0.875, 0.625, 0.2071], ["Si", 0.0, 0.25, 0.1657], ["Si", 0.25, 0.0, 0.1657], ["Si", 0.0, 0.75, 0.1657], ["Si", 0.25, 0.5, 0.1657], ["Si", 0.5, 0.25, 0.1657], ["Si", 0.75, 0.0, 0.1657], ["Si", 0.5, 0.75, 0.1657], ["Si", 0.75, 0.5, 0.1657], ["Si", 0.125, 0.125, 0.1242], ["Si", 0.375, 0.375, 0.1242], ["Si", 0.125, 0.625, 0.1242], ["Si", 0.375, 0.875, 0.1242], ["Si", 0.625, 0.125, 0.1242], ["Si", 0.875, 0.375, 0.1242], ["Si", 0.625, 0.625, 0.1242], ["Si", 0.875, 0.875, 0.1242], ["Si", 0.0014, 0.0019, 0.0854], ["Si", 0.2502, 0.2529, 0.0814], ["Si", 0.9951, 0.499, 0.0852], ["Si", 0.2542, 0.7516, 0.0847], ["Si", 0.5029, 0.0014, 0.0787], ["Si", 0.749, 0.248, 0.0799], ["Si", 0.5013, 0.4947, 0.0798], ["Si", 0.7412, 0.7561, 0.0829], ["Si", 0.1149, 0.3794, 0.0424], ["Si", 0.3758, 0.1308, 0.0372], ["Si", 0.1321, 0.8824, 0.0464], ["Si", 0.3702, 0.6283, 0.0415], ["Si", 0.6285, 0.3696, 0.0336], ["Si", 0.8801, 0.1169, 0.0413], ["Si", 0.6282, 0.8751, 0.0336], ["Si", 0.8688, 0.6256, 0.0468], ["Si", 0.0242, 0.2231, 0.0016], ["Si", 0.2292, 0.0158, 0.0005], ["Si", 0.9999, 0.7548, 0.0125], ["Si", 0.1977, 0.5479, 0.0068], ["Si", 0.4973, 0.2455, 0.9896], ["Si", 0.8052, 0.9607, 0.9977], ["Si", 0.517, 0.7176, 0.997], ["Si", 0.7422, 0.5285, 0.9992], ["O", 0.9885, 0.1913, 0.8587], ["O", 0.8224, 0.4794, 0.7218], ["O", 0.8868, 0.6669, 0.813], ["O", 0.2923, 0.37, 0.7951], ["Hf", 0.0466, 0.328, 0.9061], ["O", 0.1342, 0.2109, 0.5237], ["Si", 0.6543, 0.083, 0.4725], ["O", 0.8132, 0.5141, 0.9554], ["O", 0.5675, 0.1338, 0.9652], ["O", 0.0982, 0.6543, 0.9917], ["Hf", 0.6582, 0.3716, 0.7599], ["O", 0.5741, 0.7992, 0.719], ["O", 0.459, 0.5346, 0.7932], ["O", 0.3346, 0.3338, 0.5494], ["Hf", 0.8083, 0.0339, 0.7402], ["Si", 0.3112, 0.4149, 0.591], ["Si", 0.3345, 0.4974, 0.772], ["O", 0.9081, 0.0963, 0.7934], ["Si", 0.6682, 0.0965, 0.9305], ["O", 0.5403, 0.6572, 0.6584], ["O", 0.698, 0.2217, 0.9054], ["O", 0.0405, 0.5036, 0.9218], ["Hf", 0.1692, 0.5901, 0.7165], ["O", 0.2735, 0.5564, 0.5798], ["O", 0.6363, 0.5125, 0.8667], ["Hf", 0.1064, 0.6246, 0.5964], ["O", 0.2219, 0.0236, 0.6942], ["Hf", 0.038, 0.9957, 0.8414], ["O", 0.3811, 0.9464, 0.8869], ["O", 0.8688, 0.3719, 0.4286], ["O", 0.9863, 0.5071, 0.5818], ["O", 0.5903, 0.4375, 0.7043], ["Hf", 0.7079, 0.3509, 0.8644], ["O", 0.8661, 0.9656, 0.5971], ["O", 0.86, 0.8523, 0.7586], ["O", 0.1033, 0.9334, 0.7893], ["O", 0.5972, 0.5943, 0.425], ["O", 0.223, 0.5932, 0.7745], ["O", 0.1869, 0.3568, 0.611], ["O", 0.2538, 0.1694, 0.8262], ["O", 0.1336, 0.9635, 0.533], ["Hf", 0.7784, 0.1054, 0.561], ["Si", 0.5351, 0.8909, 0.7561], ["O", 0.0264, 0.1729, 0.7105], ["O", 0.9066, 0.8504, 0.9868], ["Si", 0.3258, 0.414, 0.9322], ["O", 0.1827, 0.445, 0.5014], ["O", 0.2937, 0.255, 0.4688], ["O", 0.4934, 0.2723, 0.7483], ["O", 0.2348, 0.1866, 0.7511], ["Hf", 0.0465, 0.8562, 0.7395], ["O", 0.2657, 0.9484, 0.958], ["Hf", 0.1268, 0.6095, 0.4907], ["O", 0.9967, 0.7759, 0.615], ["O", 0.9516, 0.9382, 0.6956], ["O", 0.777, 0.2348, 0.7391], ["O", 0.524, 0.0425, 0.4538], ["Si", 0.5453, 0.8012, 0.6695], ["Si", 0.1933, 0.2569, 0.7927], ["O", 0.2294, 0.333, 0.9056], ["O", 0.6722, 0.1254, 0.6089], ["O", 0.9351, 0.0643, 0.5272], ["O", 0.5262, 0.811, 0.7973], ["O", 0.3844, 0.5293, 0.9067], ["Si", 0.8447, 0.7461, 0.8526], ["Hf", 0.8401, 0.873, 0.6501], ["Hf", 0.8345, 0.6613, 0.7547], ["Hf", 0.5793, 0.6322, 0.8265], ["O", 0.7533, 0.977, 0.4616], ["O", 0.8607, 0.8281, 0.5193], ["O", 0.9944, 0.3473, 0.6477], ["Hf", 0.6905, 0.5656, 0.6723], ["O", 0.2317, 0.6975, 0.4537], ["O", 0.628, 0.9942, 0.898], ["O", 0.3761, 0.8723, 0.4271], ["O", 0.9528, 0.8689, 0.4451], ["O", 0.2609, 0.7511, 0.9097], ["Hf", 0.9894, 0.8765, 0.5575], ["O", 0.7591, 0.0526, 0.68], ["O", 0.6882, 0.5599, 0.7785], ["O", 0.9142, 0.8776, 0.8543], ["O", 0.8298, 0.2761, 0.562], ["O", 0.5521, 0.2006, 0.6727], ["O", 0.0508, 0.299, 0.7921], ["Hf", 0.9108, 0.3233, 0.7039], ["Si", 0.6858, 0.164, 0.6552], ["Si", 0.932, 0.2307, 0.8137], ["O", 0.801, 0.7071, 0.6886], ["O", 0.075, 0.0714, 0.4593], ["O", 0.1605, 0.5459, 0.6544], ["Si", 0.2393, 0.3108, 0.5113], ["O", 0.2338, 0.2715, 0.6783], ["Si", 0.3918, 0.6787, 0.9105], ["O", 0.783, 0.2836, 0.6575], ["O", 0.8733, 0.4145, 0.8854], ["O", 0.4093, 0.4075, 0.4261], ["O", 0.1305, 0.1236, 0.989], ["Si", 0.1735, 0.1613, 0.707], ["O", 0.0836, 0.4227, 0.7095], ["O", 0.2518, 0.4809, 0.9674], ["O", 0.7827, 0.0348, 0.9549], ["O", 0.7001, 0.2111, 0.4523], ["O", 0.1422, 0.9573, 0.8873], ["O", 0.4091, 0.8699, 0.6664], ["O", 0.4316, 0.3286, 0.9532], ["O", 0.4118, 0.3992, 0.6286], ["O", 0.3983, 0.9439, 0.7425], ["Si", 0.0748, 0.0817, 0.5093], ["O", 0.6972, 0.7724, 0.8487], ["Si", 0.3154, 0.9069, 0.7029], ["O", 0.4618, 0.7317, 0.9507], ["Hf", 0.8662, 0.3906, 0.6038], ["O", 0.5039, 0.05, 0.8194], ["O", 0.2157, 0.793, 0.7111], ["O", 0.6422, 0.9959, 0.7563], ["Si", 0.2605, 0.9025, 0.9109], ["O", 0.0882, 0.7114, 0.5413], ["O", 0.5813, 0.308, 0.8186], ["O", 0.4688, 0.7203, 0.8699], ["O", 0.6479, 0.0937, 0.5209], ["O", 0.751, 0.7367, 0.4571], ["Hf", 0.5311, 0.9086, 0.8575], ["Hf", 0.4387, 0.2023, 0.8021], ["O", 0.6267, 0.6184, 0.9894], ["Si", 0.1379, 0.3888, 0.6573], ["O", 0.8719, 0.6668, 0.8939], ["Hf", 0.4432, 0.3395, 0.6852], ["O", 0.8157, 0.3217, 0.8132], ["O", 0.9939, 0.5625, 0.4557], ["O", 0.6564, 0.8615, 0.6439], ["O", 0.0151, 0.6726, 0.7361], ["Si", 0.8974, 0.5366, 0.9153], ["O", 0.3377, 0.4761, 0.7219], ["Si", 0.8284, 0.8533, 0.4722], ["O", 0.9807, 0.2677, 0.9561], ["O", 0.7457, 0.5137, 0.6203]]}, "definitions": "The barrier for holes is the channel's valence edge less the insulator's, and that for electrons is the insulator's conduction edge less the channel's. By our own rule, the glass's valence edge passes over one filled level for every 20 anions, which in oxides usually puts it 0.2 to 0.7 eV under the highest, and with nitrogen can put it further. Its conduction edge passes over up to as many empty levels that are spread over fewer than ten atoms.", "run_times": ["r²SCAN and HSE06 on the channel's crystal in our DFT code (8 atoms): 26 s on 16 vCPUs (Intel Xeon).", "melt, quench and vibrations of the glass with PET-MAD, 6 runs (108 atoms): 848 to 2,033 s each on 4 vCPUs (AMD EPYC, Intel Xeon).", "r²SCAN relaxation of the glass in our DFT code, 6 runs (108 atoms): 125 to 521 s each on 16 vCPUs (AMD EPYC, Intel Xeon).", "levels of the glass in our DFT code, once with HSE06 and twice with dielectric-dependent PBE0, 6 runs (108 atoms): 339 to 556 s each on 16 vCPUs (AMD EPYC).", "melt and quench of the insulator on the channel with PET-MAD, 10 runs (224 atoms): 469 to 1,367 s each on 16 vCPUs (AMD EPYC, Intel Xeon).", "r²SCAN relaxation of the stack in our DFT code, 10 runs (224 atoms): 156 to 368 s each on 16 vCPUs (AMD EPYC, Intel Xeon)."]}